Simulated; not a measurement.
{"formula": "AgCo3Pd2Se8", "space_group": "R3m", "property": "plasma frequency and Fermi velocity", "method": {"name": "r²SCAN", "program": "The DFT code and BoltzTraP2 26.3.1", "known_error": "In our tests on 28 metals, its plasma frequencies missed the measured ones by 13% in the median and were mostly too high, most of all in the magnets Fe and FeSn, at 1.7 and 2.6 times the measured."}, "notes": ["BoltzTraP2 interpolated the bands from 231 irreducible k-points. The sums over the Fermi surface are at 300 K, without spin–orbit coupling. The plasma frequency is Drude's, unscreened. All electrons are taken to have one mean free path λ, which isn't calculated. Correlations that make electrons heavier are left out."], "structure": {"cell": {"a": 7.116, "c": 18.461}, "sites": [["Ag", "3a", 0, 0, 0], ["Co", "9b", 0.1667, 0.8333, 0.4658], ["Pd", "3a", 0, 0, 0.2612], ["Pd", "3a", 0, 0, 0.6328], ["Se", "3a", 0, 0, 0.3971], ["Se", "3a", 0, 0, 0.8643], ["Se", "9b", 0.148, 0.852, 0.7272], ["Se", "9b", 0.1823, 0.8177, 0.2062]], "relaxed_in": "r²SCAN", "starting_structure": "a calculated one from the Alexandria database"}, "values": {"plasma_frequency_eV": 2.56, "rms_fermi_velocity_1e5_m_per_s": 3.19, "resistivity_times_mean_free_path_1e-16_ohm_m2": 25.2, "lowest_plasma_frequency_eV": 2.4, "highest_plasma_frequency_eV": 2.86, "resistivity_times_mean_free_path_along_best_axis_1e-16_ohm_m2": 22.6, "resistivity_times_mean_free_path_along_worst_axis_1e-16_ohm_m2": 26.7}, "ground_state": {"method": "r²SCAN", "program": "dft", "energy_above_hull_meV_per_atom": 14, "magnetic_order": "none"}, "notes_on_the_results": {"notes": ["The plasma frequency is 2.40 eV in the ab plane and 2.86 along c, with a root mean square of 2.56. On their own k-mesh, these sums have 0.48 states per eV and atom at the Fermi level.", "The resistivity times λ is 26.7 × 10⁻¹⁶ Ω m² in the ab plane and 22.6 along c, with a harmonic mean of 25.2."]}, "run_times": {"this_property": ["r²SCAN single point with band energies, 5 runs (14 atoms, 6×6×6 k-mesh): from 20 s (bands at 40 k-points) to 71 s (bands at 320 k-points) on 16 vCPUs (AMD EPYC), summing to 3.5 min.", "BoltzTraP2, band interpolation and Boltzmann transport, 3 runs (14 atoms, 4 bands): from 2 s (40 irreducible k-points) to 2 s (231 irreducible k-points) on 4 vCPUs (AMD EPYC), summing to 6 s.", "Together these used 56 vCPU-minutes."]}}